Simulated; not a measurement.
{"formula": "Ta2V4Zn3N3", "space_group": "C2/c", "property": "plasma frequency and Fermi velocity", "method": {"name": "r²SCAN", "program": "The DFT code and BoltzTraP2 26.3.1", "known_error": "In our tests on 28 metals, its plasma frequencies missed the measured ones by 13% in the median and were mostly too high, most of all in the magnets Fe and FeSn, at 1.7 and 2.6 times the measured."}, "notes": ["BoltzTraP2 interpolated the bands from 1587 irreducible k-points. The sums over the Fermi surface are at 300 K, without spin–orbit coupling. The plasma frequency is Drude's, unscreened. All electrons are taken to have one mean free path λ, which isn't calculated. Correlations that make electrons heavier are left out."], "values": {"plasma_frequency_eV": 2.54, "rms_fermi_velocity_1e5_m_per_s": 2.55, "resistivity_times_mean_free_path_1e-16_ohm_m2": 20.7, "lowest_plasma_frequency_eV": 1.77, "highest_plasma_frequency_eV": 2.85, "resistivity_times_mean_free_path_along_best_axis_1e-16_ohm_m2": 16.0, "resistivity_times_mean_free_path_along_worst_axis_1e-16_ohm_m2": 41.2}, "structure": {"cell": {"a": 8.77, "b": 5.068, "c": 13.054, "beta": 102.89}, "sites": [["Ta", "8f", 0.0436, 0.0829, 0.8812], ["V", "8f", 0.1074, 0.418, 0.0745], ["V", "8f", 0.225, 0.4145, 0.4253], ["Zn", "4e", 0, 0.4341, 0.25], ["Zn", "8f", 0.2414, 0.1584, 0.2492], ["N", "4c", 0.25, 0.25, 0], ["N", "8f", 0.0764, 0.2295, 0.4999]], "relaxed_in": "r²SCAN", "starting_structure": "a calculated one from the Open Quantum Materials Database"}, "ground_state": {"method": "r²SCAN", "program": "dft", "energy_above_hull_meV_per_atom": 56, "magnetic_order": "none"}, "notes_on_the_results": {"notes": ["The plasma frequency is 1.77 eV at 4° from the normal to the ab plane and 2.85 across that direction, with a root mean square of 2.54. On their own k-mesh, these sums have 0.45 states per eV and atom at the Fermi level.", "The resistivity times λ is 16.0 × 10⁻¹⁶ Ω m² along b, 17.2 at 3° from a and 41.2 at 3° from the normal to the ab plane, with a harmonic mean of 20.7."]}, "run_times": {"this_property": ["r²SCAN single point with band energies, 8 runs (24 atoms, 192 k-points): from 42 s (bands at 86 k-points) to 2.4 min (bands at 320 k-points) on 16 vCPUs (Intel Xeon), summing to 12 min.", "BoltzTraP2, band interpolation and Boltzmann transport, 4 runs (24 atoms, 8 bands): from 5 s (86 irreducible k-points) to 16 s (1,587 irreducible k-points) on 4 vCPUs (AMD EPYC), summing to 32 s.", "Together these used 3.2 vCPU-hours."]}}